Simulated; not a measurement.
{"material": "amorphous B₁O₁.₂₉N₀.₁₄ on 4H-SiC", "family": "amorphous insulators on GaN and silicon carbide", "design": {"channel": "4H-SiC", "host": "B", "guest": null, "share": 0.3, "nitrogen": 0.1}, "what": "one cell of amorphous B₁O₁.₂₉N₀.₁₄", "formula": "B56N8O72", "method": "Quenched from the melt with the learned potential PET-MAD, which also gave the vibrations, and relaxed with its cell in r²SCAN (our DFT code). The gap with vibrations is from one snapshot, so its difference from the gap at rest is noisy. A gap is at Γ. It passes over one filled level for every 20 anions, and up to as many empty ones that are spread over fewer than ten atoms. The optical permittivity is from r²SCAN in VASP.", "check_against_measurements": {"summary": "Barriers for holes were compared with 18 photoemission values from three groups, mostly of simple oxides on GaN. A change of insulator within one group's values was 0.63 eV off, against 1.03 eV for predicting no change, but among the metal oxides alone it was hardly better than predicting no change. Barriers for electrons failed the same check (1.6 eV off, no better than no change), and oxynitrides, the interface's own dipole and the other properties are unchecked.", "properties": {"barrier for holes": {"bar": "missed, with an error in a change of 0.63 eV, where 0.5 was allowed and predicting no change gives 1.03", "least_change_taken_as_resolved": "0.65 eV"}}, "failed": {"barrier for electrons": "an error in a change of 1.63 eV, against a bar of 0.50 and 1.60 for predicting no change"}}, "known_limit": "Against 12 measured cases on GaN and SiC, ten of this method's conduction edges were within about 0.8 eV, as often high as low. MgO's was about 3 eV too low, and that of an oxide of Al and Ti 1.5 eV too high. So a change in the barrier for electrons between insulators was no better than predicting none.", "caveats": ["By our own rule, a cell is partly crystallised if its cations' strongest Bragg peak is over half a perfect crystal's. Glassy ones have 0.15 to 0.4 of it, and some lie between.", "The hybrid's gaps of these glasses can miss those of real films by about 2 eV either way. Silica's is 9.9 eV against a measured 8.9 (Afanas'ev and Stesmans, 2000), and MgO's barriers on GaN are 2.3 eV for holes and 0.1 for electrons, against a measured 1.2 and 2.8 (Supardan and colleagues, 2019)."], "quench_ps": 14.1, "partly_crystallised": false, "density_g_cm3": 1.534, "optical_permittivity_zz": 1.999, "gap_ev": {"r2scan": 5.795, "hse06": 6.922, "dielectric_dependent_pbe0": 9.938, "dielectric_dependent_pbe0_with_vibrations": 9.474}, "cations": {"B": {"anions_around": 2.946, "median_bond_angstrom": 1.371}}, "largest_force_left_ev_angstrom": 0.135, "structure_from_learned_potential": {"lattice_angstrom": [[12.277, 0.0, 0.0], [0.0, 12.277, 0.0], [0.0, 0.0, 12.277]], "sites_fractional": [["O", 0.4083, 0.6406, 0.9616], ["B", 0.7074, 0.4069, 0.7], ["O", 0.0228, 0.7294, 0.6077], ["O", 0.3799, 0.6518, 0.4509], ["B", 0.024, 0.6101, 0.2079], ["O", 0.249, 0.4733, 0.7907], ["B", 0.0363, 0.9778, 0.44], ["B", 0.8797, 0.5858, 0.4416], ["B", 0.1375, 0.3053, 0.4756], ["O", 0.7237, 0.0037, 0.5763], ["B", 0.3461, 0.6077, 0.0493], ["O", 0.561, 0.543, 0.2466], ["O", 0.1534, 0.531, 0.4865], ["O", 0.9196, 0.9332, 0.0775], ["B", 0.4404, 0.2534, 0.791], ["O", 0.8866, 0.2754, 0.3717], ["B", 0.9986, 0.4209, 0.1443], ["B", 0.652, 0.9398, 0.8498], ["B", 0.3083, 0.7109, 0.3866], ["O", 0.4805, 0.268, 0.4115], ["B", 0.2748, 0.828, 0.541], ["O", 0.4777, 0.9451, 0.2316], ["B", 0.9394, 0.1408, 0.8627], ["O", 0.5423, 0.2305, 0.0655], ["B", 0.3541, 0.1265, 0.6725], ["O", 0.3755, 0.334, 0.7532], ["O", 0.706, 0.6396, 0.1655], ["O", 0.8228, 0.5486, 0.5295], ["B", 0.7481, 0.3558, 0.163], ["O", 0.1316, 0.6064, 0.2039], ["O", 0.8365, 0.105, 0.8713], ["O", 0.9517, 0.5648, 0.6755], ["B", 0.4616, 0.5999, 0.874], ["O", 0.3106, 0.1213, 0.4241], ["O", 0.1857, 0.4959, 0.0054], ["B", 0.3549, 0.4391, 0.79], ["O", 0.5058, 0.1744, 0.2435], ["B", 0.6624, 0.5432, 0.202], ["B", 0.6732, 0.0562, 0.3538], ["O", 0.3555, 0.4967, 0.0828], ["B", 0.2357, 0.4668, 0.5285], ["B", 0.5076, 0.0544, 0.786], ["O", 0.1576, 0.7925, 0.1872], ["B", 0.3728, 0.6094, 0.552], ["B", 0.9778, 0.325, 0.3356], ["B", 0.8559, 0.5323, 0.6342], ["O", 0.4219, 0.9403, 0.046], ["O", 0.5312, 0.3631, 0.1961], ["O", 0.9542, 0.0543, 0.4535], ["O", 0.0354, 0.8873, 0.5028], ["O", 0.6348, 0.3391, 0.6997], ["B", 0.1141, 0.0837, 0.2892], ["O", 0.3115, 0.2834, 0.3163], ["O", 0.4242, 0.4379, 0.3387], ["O", 0.787, 0.4774, 0.7043], ["B", 0.5221, 0.1823, 0.355], ["O", 0.1875, 0.8337, 0.6096], ["B", 0.396, 0.9373, 0.1549], ["B", 0.4319, 0.7721, 0.6467], ["B", 0.0726, 0.1996, 0.8766], ["B", 0.0454, 0.2237, 0.1798], ["B", 0.5766, 0.9006, 0.2405], ["O", 0.8553, 0.9249, 0.3578], ["B", 0.5627, 0.7652, 0.8015], ["O", 0.257, 0.3266, 0.0671], ["O", 0.5858, 0.106, 0.4006], ["O", 0.5949, 0.8001, 0.1902], ["O", 0.5474, 0.6609, 0.8344], ["O", 0.7553, 0.3207, 0.0549], ["O", 0.6997, 0.9875, 0.938], ["O", 0.5065, 0.8123, 0.7179], ["O", 0.2205, 0.357, 0.5311], ["B", 0.175, 0.2634, 0.024], ["B", 0.0377, 0.6357, 0.6661], ["O", 0.0672, 0.4944, 0.8599], ["N", 0.2673, 0.1155, 0.6165], ["N", 0.4436, 0.1449, 0.7379], ["O", 0.0152, 0.4128, 0.0328], ["O", 0.0235, 0.1328, 0.2454], ["B", 0.2406, 0.1421, 0.5097], ["O", 0.133, 0.6064, 0.7153], ["O", 0.7308, 0.4561, 0.2017], ["O", 0.4683, 0.9956, 0.8729], ["O", 0.9809, 0.5545, 0.4136], ["N", 0.7617, 0.251, 0.218], ["O", 0.2104, 0.133, 0.2595], ["O", 0.4143, 0.6619, 0.6412], ["N", 0.6143, 0.0144, 0.757], ["O", 0.439, 0.5012, 0.8265], ["O", 0.292, 0.6793, 0.2855], ["B", 0.0837, 0.8166, 0.5725], ["O", 0.3968, 0.1275, 0.9939], ["B", 0.0638, 0.4841, 0.4388], ["N", 0.7801, 0.1074, 0.3629], ["B", 0.0865, 0.4666, 0.9654], ["B", 0.1934, 0.8903, 0.1641], ["O", 0.258, 0.8, 0.4346], ["O", 0.3281, 0.5086, 0.5702], ["O", 0.7801, 0.7909, 0.2474], ["O", 0.9573, 0.7018, 0.2309], ["B", 0.8631, 0.0323, 0.3974], ["O", 0.98, 0.2405, 0.8237], ["O", 0.2939, 0.9297, 0.1901], ["O", 0.1105, 0.996, 0.3585], ["O", 0.1008, 0.2092, 0.0858], ["O", 0.1425, 0.1946, 0.4766], ["B", 0.2665, 0.4378, 0.0549], ["B", 0.2178, 0.6907, 0.1956], ["B", 0.5024, 0.4489, 0.2612], ["O", 0.7702, 0.1188, 0.0559], ["B", 0.7678, 0.8939, 0.3021], ["O", 0.9639, 0.5178, 0.1864], ["B", 0.4025, 0.3299, 0.3596], ["B", 0.2799, 0.1769, 0.3321], ["B", 0.7635, 0.2167, 0.1024], ["O", 0.1202, 0.9645, 0.1152], ["O", 0.8266, 0.659, 0.3751], ["N", 0.0566, 0.3693, 0.4168], ["B", 0.8083, 0.2128, 0.3188], ["B", 0.4251, 0.0216, 0.9725], ["O", 0.2836, 0.6816, 0.0965], ["N", 0.6664, 0.9491, 0.3002], ["B", 0.6703, 0.0141, 0.6592], ["N", 0.0047, 0.3272, 0.2161], ["B", 0.017, 0.9462, 0.0943], ["B", 0.151, 0.524, 0.79], ["B", 0.8663, 0.7094, 0.286], ["O", 0.3764, 0.845, 0.5847], ["B", 0.6859, 0.742, 0.1964], ["B", 0.4752, 0.2081, 0.9815], ["O", 0.163, 0.2527, 0.9125], ["B", 0.7711, 0.0704, 0.9547], ["B", 0.5227, 0.2559, 0.1709], ["O", 0.6402, 0.8303, 0.8512], ["O", 0.0361, 0.094, 0.9012], ["O", 0.4938, 0.2633, 0.8885]]}, "structure_after_r2scan": {"lattice_angstrom": [[12.488, -1.031, 0.059], [-1.031, 12.407, 0.679], [0.059, 0.679, 13.189]], "sites_fractional": [["O", 0.4158, 0.7005, 0.9581], ["B", 0.6483, 0.3909, 0.6718], ["O", 0.9875, 0.6844, 0.5885], ["O", 0.364, 0.6583, 0.4343], ["B", 0.0342, 0.5876, 0.1881], ["O", 0.2309, 0.5263, 0.782], ["B", 0.024, 0.955, 0.4468], ["B", 0.8901, 0.5477, 0.4195], ["B", 0.1213, 0.2888, 0.4932], ["O", 0.6205, 0.1938, 0.5751], ["B", 0.3606, 0.6554, 0.0477], ["O", 0.6201, 0.4952, 0.2885], ["O", 0.1399, 0.5134, 0.4894], ["O", 0.981, 0.9554, 0.1561], ["B", 0.3943, 0.3093, 0.8163], ["O", 0.8966, 0.231, 0.3488], ["B", 0.0281, 0.3997, 0.1549], ["B", 0.5896, 0.0218, 0.8105], ["B", 0.2944, 0.7022, 0.3667], ["O", 0.5608, 0.1574, 0.3666], ["B", 0.2456, 0.8118, 0.4961], ["O", 0.5109, 0.8533, 0.1717], ["B", 0.934, 0.1898, 0.8865], ["O", 0.4924, 0.333, 0.0691], ["B", 0.2677, 0.173, 0.7368], ["O", 0.3354, 0.3876, 0.7835], ["O", 0.7345, 0.5856, 0.151], ["O", 0.8254, 0.5052, 0.5019], ["B", 0.7663, 0.3264, 0.1522], ["O", 0.1403, 0.6071, 0.1725], ["O", 0.8302, 0.16, 0.8613], ["O", 0.9311, 0.5008, 0.6537], ["B", 0.4371, 0.6612, 0.8697], ["O", 0.2654, 0.0968, 0.5512], ["O", 0.2123, 0.5147, 0.9903], ["B", 0.3255, 0.4901, 0.8071], ["O", 0.5501, 0.2011, 0.1849], ["B", 0.6944, 0.4932, 0.2142], ["B", 0.6997, 0.9996, 0.2624], ["O", 0.368, 0.5467, 0.0836], ["B", 0.2215, 0.4618, 0.5317], ["B", 0.4369, 0.1188, 0.8024], ["O", 0.1827, 0.798, 0.1863], ["B", 0.3577, 0.6247, 0.5356], ["B", 0.9948, 0.2953, 0.335], ["B", 0.8389, 0.4761, 0.602], ["O", 0.4468, 0.975, 0.05], ["O", 0.4862, 0.3544, 0.2436], ["O", 0.9448, 0.0171, 0.4213], ["O", 0.9948, 0.8591, 0.5071], ["O", 0.5525, 0.3675, 0.6958], ["B", 0.1671, 0.091, 0.3582], ["O", 0.4222, 0.1926, 0.4727], ["O", 0.558, 0.3397, 0.409], ["O", 0.7522, 0.4157, 0.6584], ["B", 0.5737, 0.1376, 0.2696], ["O", 0.1591, 0.8007, 0.5612], ["B", 0.4348, 0.9163, 0.1429], ["B", 0.4064, 0.8028, 0.599], ["B", 0.0714, 0.2324, 0.9222], ["B", 0.1032, 0.224, 0.216], ["B", 0.6098, 0.8293, 0.1807], ["O", 0.8587, 0.8771, 0.3319], ["B", 0.5141, 0.836, 0.7524], ["O", 0.2774, 0.3628, 0.0771], ["O", 0.6098, 0.0444, 0.2482], ["O", 0.6303, 0.7321, 0.1453], ["O", 0.495, 0.7309, 0.7946], ["O", 0.7512, 0.3125, 0.0493], ["O", 0.6537, 0.0621, 0.8855], ["O", 0.4732, 0.8658, 0.6599], ["O", 0.2072, 0.3508, 0.5375], ["B", 0.198, 0.2821, 0.0519], ["B", 0.0042, 0.5961, 0.6539], ["O", 0.0651, 0.4974, 0.8831], ["N", 0.1748, 0.1429, 0.6979], ["N", 0.3685, 0.2023, 0.7763], ["O", 0.0506, 0.4006, 0.052], ["O", 0.102, 0.1456, 0.2973], ["B", 0.1818, 0.1396, 0.5918], ["O", 0.0853, 0.6017, 0.7202], ["O", 0.7346, 0.3995, 0.2079], ["O", 0.4162, 0.0457, 0.8878], ["O", 0.9841, 0.5173, 0.3951], ["N", 0.7996, 0.2231, 0.1877], ["O", 0.2734, 0.1362, 0.3693], ["O", 0.4008, 0.6913, 0.6066], ["N", 0.5309, 0.1014, 0.7474], ["O", 0.4059, 0.5541, 0.8515], ["O", 0.2882, 0.6706, 0.2739], ["B", 0.0501, 0.7815, 0.5516], ["O", 0.4182, 0.1601, 0.0225], ["B", 0.0596, 0.457, 0.4354], ["N", 0.7974, 0.0541, 0.3066], ["B", 0.1077, 0.4719, 0.9758], ["B", 0.2404, 0.8954, 0.1929], ["O", 0.2332, 0.7749, 0.4024], ["O", 0.3104, 0.5198, 0.5692], ["O", 0.8063, 0.7451, 0.2185], ["O", 0.9695, 0.6674, 0.2031], ["B", 0.8676, 0.985, 0.3557], ["O", 0.019, 0.2576, 0.8314], ["O", 0.3495, 0.9192, 0.2059], ["O", 0.1272, 0.9903, 0.4104], ["O", 0.1488, 0.2076, 0.1265], ["O", 0.1095, 0.1795, 0.5207], ["B", 0.2875, 0.4737, 0.0525], ["B", 0.2299, 0.6983, 0.183], ["B", 0.5536, 0.3958, 0.3168], ["O", 0.7487, 0.1192, 0.0288], ["B", 0.7903, 0.8437, 0.2604], ["O", 0.9782, 0.483, 0.1842], ["B", 0.5151, 0.2289, 0.4189], ["B", 0.3207, 0.1388, 0.463], ["B", 0.7686, 0.2054, 0.0827], ["O", 0.1829, 0.9845, 0.1847], ["O", 0.8494, 0.6236, 0.3529], ["N", 0.0543, 0.3437, 0.4212], ["B", 0.832, 0.1711, 0.2822], ["B", 0.4246, 0.0615, 0.9887], ["O", 0.3036, 0.7176, 0.0945], ["N", 0.6982, 0.8903, 0.2317], ["B", 0.5737, 0.1533, 0.6547], ["N", 0.046, 0.3127, 0.2302], ["B", 0.0785, 0.9678, 0.1684], ["B", 0.1276, 0.5387, 0.7965], ["B", 0.8861, 0.6727, 0.2612], ["O", 0.3447, 0.8545, 0.5319], ["B", 0.7168, 0.6861, 0.1671], ["B", 0.4579, 0.2692, 0.9942], ["O", 0.1725, 0.272, 0.9506], ["B", 0.744, 0.114, 0.9249], ["B", 0.5072, 0.2952, 0.1673], ["O", 0.5798, 0.9144, 0.8005], ["O", 0.9864, 0.1622, 0.9769], ["O", 0.4613, 0.3192, 0.8978]]}, "run_times": ["r²SCAN and HSE06 on the channel's crystal in our DFT code (8 atoms): 8 s on 16 vCPUs (Intel Xeon).", "melt, quench and vibrations of the glass with PET-MAD, 6 runs (136 atoms): 3,116 to 3,662 s each on 4 vCPUs (AMD EPYC).", "r²SCAN relaxation of the glass in our DFT code, 6 runs (136 atoms): 267 to 614 s each on 16 vCPUs (AMD EPYC).", "levels of the glass in our DFT code, once with HSE06 and twice with dielectric-dependent PBE0, 6 runs (136 atoms): 263 to 459 s each on 16 vCPUs (AMD EPYC, Intel Xeon).", "melt and quench of the insulator on the channel with PET-MAD, 10 runs (306 atoms): 1,267 to 2,378 s each on 16 vCPUs (AMD EPYC).", "r²SCAN relaxation of the stack in our DFT code, 10 runs (402 atoms): 190 to 589 s each on 16 vCPUs (AMD EPYC, Intel Xeon)."]}